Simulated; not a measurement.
{"formula": "C8H2Mn2O6", "space_group": "R-3", "property": "dielectric response", "method": {"name": "r²SCAN+rVV10 finite displacements for the vibrations and the Born charges, by forces and Berry phases, and HSE06 perturbation theory for the electronic permittivity, at 0 K, in its magnetic order", "program": "dft", "known_error": "In our tests of this method on magnetic insulators in which HSE06 gave a value, most of them with a U, the electronic permittivity was typically 5% from the measured one (12 crystals, whose mean errors reached 10%), and the static one typically 7% (15, many measured at room temperature, whose mean errors reached 21%), but no tested crystal was molecular or hydrogen-bonded."}, "notes": ["Perturbation theory here doesn't take r²SCAN with spin, so the electronic permittivity is HSE06's, on the same structure.", "Harmonic stretches of bonds to H lie several per cent above the real ones.", "Any group that turns in the real crystal, and would add to the static permittivity, is held here in one orientation.", "The indices and the reflectance, at normal incidence, hold well below the gap and above the vibrations, and the polarisability is by Clausius and Mossotti's relation. A single permittivity is a mean over directions, and the single index and the reflectance follow from the mean electronic permittivity. The principal indices are listed lowest first, and the birefringence is their spread.", "Tensors have x along a and y in the plane of a and b, and a Born tensor is that of the atom at its site's listed position, with a row for each direction of the field. An element's sites are numbered in the structure's order.", "The listed frequencies are harmonic, at Γ and transverse, with each degenerate set given once. Stability away from Γ wasn't calculated.", "The remaining notes are on the crystal's structure and ground state.", "Without a U, the gap in r²SCAN+rVV10 of a compound with moments on an open d shell can be several times too narrow.", "r²SCAN+rVV10 can choose the wrong magnetic order, or give one to a crystal that really has none."], "caution": "Some of these results are doubtful; see the notes after them.", "values": {"static_permittivity": 2.81, "electronic_permittivity": 1.94, "ionic_permittivity": 0.87, "refractive_index": 1.39, "principal_refractive_indices": [1.364, 1.364, 1.449], "birefringence": 0.084, "reflectance_below_the_gap": 0.027, "electronic_polarisability_Å3_per_formula_unit": 26.4, "static_permittivity_tensor": [[2.57, 0, 0], [0, 2.57, 0], [0, 0, 3.29]], "electronic_permittivity_tensor": [[1.86, 0, 0], [0, 1.86, 0], [0, 0, 2.1]], "born_charges_e": [{"site": "Mn", "mean": 2.39, "tensor": [[2.43, -0.64, 0.16], [-0.64, 2.08, -0.24], [0.22, 0.31, 2.65]]}, {"site": "H", "mean": 0.11, "tensor": [[0.14, -0.02, 0], [-0.05, 0.11, 0.07], [0.06, 0.07, 0.08]]}, {"site": "C1", "mean": -0.45, "tensor": [[-0.3, 0.48, 0.17], [0.33, -0.59, -0.16], [0.62, -0.86, -0.46]]}, {"site": "C2", "mean": 0.85, "tensor": [[0.34, -0.98, 0.31], [-0.81, 2.09, -0.64], [0.65, -1.49, 0.13]]}, {"site": "C3", "mean": 2.22, "tensor": [[0.96, -1.07, -0.75], [-1.26, 2.48, 0.14], [-0.84, -0.13, 3.23]]}, {"site": "C4", "mean": -0.13, "tensor": [[-0.16, 0, 0.15], [0.29, -0.36, -0.36], [-0.54, 0.85, 0.13]]}, {"site": "O1", "mean": -1.59, "tensor": [[-1.02, 0.85, 0.1], [0.86, -2.55, 0.09], [0.24, 0.23, -1.2]]}, {"site": "O2", "mean": -1.8, "tensor": [[-1.06, 1.09, -0.6], [0.93, -2.87, 0.79], [-0.77, 1.04, -1.49]]}, {"site": "O3", "mean": -1.6, "tensor": [[-0.71, 0.38, 0.66], [0.42, -1.02, -0.08], [0.54, -0.12, -3.06]]}], "infrared_active_frequencies_cm-1": [33, 84, 90, 114, 127, 128, 153, 153, 172, 173, 212, 213, 257, 265, 279, 290, 310, 346, 452, 454, 469, 473, 535, 547, 585, 586, 622, 624, 810, 811, 818, 821, 892, 899, 924, 925, 1141, 1142, 1209, 1214, 1291, 1293, 1373, 1375, 1421, 1453, 1473, 1487, 1537, 1541, 3193, 3193], "permittivity_that_each_adds": [0.0, 0.06, 0.02, 0.02, 0.02, 0.01, 0.0, 0.01, 0.02, 0.01, 0.09, 0.01, 0.01, 0.0, 0.02, 0.21, 0.07, 0.03, 0.0, 0.0, 0.0, 0.01, 0.0, 0.0, 0.0, 0.02, 0.0, 0.0, 0.0, 0.01, 0.02, 0.0, 0.01, 0.01, 0.0, 0.0, 0.0, 0.0, 0.02, 0.01, 0.01, 0.01, 0.01, 0.0, 0.05, 0.01, 0.01, 0.0, 0.03, 0.01, 0.0, 0.0], "other_optical_frequencies_cm-1": [46, 90, 94, 112, 114, 116, 132, 143, 155, 179, 198, 208, 222, 236, 265, 271, 357, 359, 422, 427, 430, 442, 493, 500, 573, 582, 667, 668, 710, 711, 732, 732, 801, 801, 813, 815, 915, 915, 1080, 1086, 1251, 1251, 1293, 1298, 1411, 1416, 1504, 1509, 1550, 1558, 1638, 1639, 3194, 3194], "highest_polar_longitudinal_frequency_cm-1": 3193}, "structure": {"cell": {"a": 26.201, "c": 7.004}, "sites": [["Mn", "18f", 0.0276, 0.3822, 0.3642], ["H", "18f", 0.0287, 0.5254, 0.6638], ["C", "18f", 0.0067, 0.4605, 0.8815], ["C", "18f", 0.0099, 0.5548, 0.9243], ["C", "18f", 0.016, 0.4222, 0.748], ["C", "18f", 0.016, 0.5144, 0.8118], ["O", "18f", 0.0082, 0.3728, 0.8105], ["O", "18f", 0.0203, 0.6057, 0.8445], ["O", "18f", 0.0312, 0.4383, 0.5779]], "relaxed_in": "r²SCAN+rVV10", "starting_structure": "a measured one from the Crystallography Open Database"}, "ground_state": {"method": "r²SCAN+rVV10", "program": "dft", "energy_above_hull_meV_per_atom": 270, "magnetic_order": "antiferromagnetic"}, "notes_on_the_results": {"notes": ["Of the 0.87 that the ions add to the mean permittivity, 0.21 comes from the vibration at 290 cm⁻¹ (kinetic energy 51% Mn, 26% O and 23% C) and 0.09 from that at 212 cm⁻¹ (61% Mn and 35% O). The polar vibrations' mean frequency, weighted by what each adds and taken over inverse squares, is 198 cm⁻¹.", "The lowest optical vibration's kinetic energy is 53% C, 35% O and 10% Mn, and the highest one's 92% H.", "The lowest vibration at Γ, at 33 cm⁻¹, is too near zero to tell whether the crystal would distort.", "The structure's symmetry forbids piezoelectricity.", "For comparison, the crystal was relaxed again and calculated wholly in PBEsol, with a U of 3.9 eV on Mn, without dispersion forces. Its volume there is 2.1% larger. Its gap on the k-mesh is then 1.99 eV. That gives a mean electronic permittivity of 2.04 and a static one of 2.93, with the lowest vibration at 31 cm⁻¹. That relaxation, and any run in PBEsol with phonons or Berry phases, count in this record's times, but not in its values."]}, "run_times": {"this_property": ["r²SCAN+rVV10 finite-difference Γ-point phonons with their ground state (108 atoms, 5 k-points, spin-polarised): 88 min on 16 vCPUs (Intel Xeon).", "r²SCAN+rVV10 single point with Berry-phase polarisation, 55 runs (108 atoms, 2×2×2 k-mesh, spin-polarised): 37 s to 4.6 min each on 16 vCPUs, summing to 2.2 h.", "HSE06 single point (108 atoms, 2 k-points, spin-polarised): 89 s on 16 vCPUs (AMD EPYC).", "HSE06 DFPT permittivity and Born charges with their ground state (108 atoms, 2 k-points, further k-points of its own for the field's response, spin-polarised): 66 min on 32 vCPUs (Intel Xeon).", "PBEsol+U single point, 2 runs (108 atoms, spin-polarised): 40 s (4 k-points) and 96 s (3×3×3 k-mesh) on 16 vCPUs (Intel Xeon).", "PBEsol+U relaxation (108 atoms, 4 k-points, spin-polarised, 8 steps): 36 s on 16 vCPUs (AMD EPYC).", "PBEsol+U single point with band energies, 2 runs (108 atoms, 3×3×3 k-mesh, spin-polarised): 4.6 min (bands at 22 k-points) and 6.1 min (bands at 31 k-points) on 16 vCPUs (Intel Xeon).", "PBEsol+U DFPT Γ-point phonons, permittivity and Born charges with their ground state (108 atoms, 5 k-points, further k-points of its own for the field's response, spin-polarised): 45 min on 16 vCPUs (Intel Xeon).", "Together these used 110 vCPU-hours."]}}